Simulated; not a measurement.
{"formula": "Pd9Zn2Bi", "space_group": "P4/mmm", "property": "plasma frequency and Fermi velocity", "method": {"name": "r²SCAN", "program": "The DFT code and BoltzTraP2 26.3.1", "known_error": "In our tests on 28 metals, its plasma frequencies missed the measured ones by 13% in the median and were mostly too high, most of all in the magnets Fe and FeSn, at 1.7 and 2.6 times the measured."}, "notes": ["BoltzTraP2 interpolated the bands from 4908 irreducible k-points. The sums over the Fermi surface are at 300 K, without spin–orbit coupling. The plasma frequency is Drude's, unscreened. All electrons are taken to have one mean free path λ, which isn't calculated. Correlations that make electrons heavier are left out."], "values": {"plasma_frequency_eV": 3.65, "rms_fermi_velocity_1e5_m_per_s": 3.1, "resistivity_times_mean_free_path_1e-16_ohm_m2": 14.4, "lowest_plasma_frequency_eV": 3.46, "highest_plasma_frequency_eV": 3.74, "resistivity_times_mean_free_path_along_best_axis_1e-16_ohm_m2": 14.0, "resistivity_times_mean_free_path_along_worst_axis_1e-16_ohm_m2": 15.2}, "structure": {"cell": {"a": 3.977, "c": 11.709}, "sites": [["Pd", "1a", 0, 0, 0], ["Pd", "2e", 0, 0.5, 0.5], ["Pd", "2g", 0, 0, 0.3404], ["Pd", "4i", 0, 0.5, 0.1816], ["Zn", "2h", 0.5, 0.5, 0.3434], ["Bi", "1c", 0.5, 0.5, 0]], "relaxed_in": "r²SCAN", "starting_structure": "a calculated one from the Alexandria database"}, "ground_state": {"method": "r²SCAN", "program": "dft", "energy_above_hull_meV_per_atom": 44, "magnetic_order": "none"}, "notes_on_the_results": {"notes": ["The plasma frequency is 3.74 eV in the ab plane and 3.46 along c, with a root mean square of 3.65. On their own k-mesh, these sums have 0.82 states per eV and atom at the Fermi level.", "The resistivity times λ is 14.0 × 10⁻¹⁶ Ω m² in the ab plane and 15.2 along c, with a harmonic mean of 14.4."]}, "run_times": {"this_property": ["r²SCAN single point with band energies (12 atoms, 256 k-points, bands at 56 k-points): 23 s on 4 vCPUs (AMD EPYC).", "r²SCAN single point with band energies, 17 runs (12 atoms, 256 k-points): from 14 s (bands at 300 k-points) to 31 s (bands at 320 k-points) on 16 vCPUs (AMD EPYC), summing to 6.6 min.", "BoltzTraP2, band interpolation and Boltzmann transport, 5 runs (12 atoms): from 4 s (8 bands, 56 irreducible k-points) to 24 s (9 bands, 1,800 irreducible k-points) on 4 vCPUs (Intel Xeon), summing to 48 s.", "BoltzTraP2, band interpolation and Boltzmann transport (12 atoms, 9 bands, 4,908 irreducible k-points): 2.0 min on 32 vCPUs (AMD EPYC).", "Together these used 2.9 vCPU-hours."]}}